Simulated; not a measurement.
{"formula": "SrCaZnSbP", "space_group": "Cmc2_1", "property": "orbital make-up of the electronic states", "method": {"name": "r²SCAN+rVV10, with Löwdin's projections of the states", "program": "our DFT code", "known_error": "In our tests on 61 crystals, our DFT code and VASP agreed within 0.05 eV on a centre and 1 point on a share nine times in ten, but another choice of orbitals often changes a share by 10 to 60% of itself, and typically moves a centre by 0.1 eV, or by 0.3 for an early metal's d and 0.7 for a metal's p."}, "notes": ["Our DFT code projects the states on free atoms' orbitals, made orthogonal by Löwdin's method, and our own script averages over energy, so counts and shares are approximate.", "A shell's centre is the mean energy of the middle 80% of its filled states, over all its element's atoms, and its marks are the means around their 10% and 90% points. Its count includes its share of the bonds, so a formally empty shell has one too.", "In our tests against measurement (in arXiv:1505.05245 and arXiv:2007.11150), r²SCAN put the d states of Zn and Cd 1.6 to 3.2 eV too high.", "Energies are from the valence-band top, and states are counted down to −17 eV. A shell may have gaps between its marks, so its centre is a mean and needn't be a level. Weight in a distant band can pull a mark far out, and the centre too.", "The shares of the highest filled and the lowest empty state are means over any states that are degenerate with them. Those within 0.3 eV can differ, since a flatter band nearby can outweigh that state.", "The rest of the states lies in shells that aren't named, such as most elements' outer s, or in no orbital, as between the atoms. Most metals' empty p shells aren't projected on, so their neighbours' counts and shares take in part of that weight.", "The empty d shells of Sr and Ca are projected on for the shares, and not for the counts.", "The d shells of Sr and Ca are wide enough to take in part of the neighbours' states, so their weight in the filled states can be too high.", "These states are calculated without spin–orbit coupling, which would split Sb 5p."], "caution": "The crystal's structure or ground state is in some doubt; see the notes after the results.", "values": {"filled_shells": {"Zn 3d": {"electrons_per_atom": 10.0, "centre_eV": -7.61, "lower_mark_eV": -7.8, "upper_mark_eV": -7.4}, "Sb 5s": {"electrons_per_atom": 1.8, "centre_eV": -9.3, "lower_mark_eV": -10.0, "upper_mark_eV": -5.8}, "Sb 5p": {"electrons_per_atom": 4.8, "centre_eV": -2.23, "lower_mark_eV": -4.4, "upper_mark_eV": -1.1}, "P 3p": {"electrons_per_atom": 4.9, "centre_eV": -2.19, "lower_mark_eV": -3.9, "upper_mark_eV": -1.2}}, "shares_within_0.3_eV_of_the_valence_band_top_percent": {"Sb 5p": 54, "P 3p": 33, "Ca 3d": 3, "Sr 4d": 3, "Zn 3d": 2, "the rest": 4}, "shares_within_0.3_eV_of_the_conduction_band_bottom_percent": {"Sr 4d": 39, "Ca 3d": 28, "P 3p": 3, "Sb 5p": 3, "the rest": 26}, "shares_of_the_highest_filled_state_percent": {"Sb 5p": 57, "P 3p": 37, "Zn 3d": 2, "the rest": 4}, "shares_of_the_lowest_empty_state_percent": {"Sr 4d": 39, "Ca 3d": 30, "P 3p": 3, "Sb 5p": 1, "the rest": 27}}, "structure": {"cell": {"a": 4.272, "b": 17.81, "c": 7.123}, "sites": [["Sr", "4a", 0, 0.0093, 0], ["Ca", "4a", 0, 0.1915, 0.2372], ["Zn", "4a", 0, 0.3642, 0.0627], ["Sb", "4a", 0, 0.1708, 0.7522], ["P", "4a", 0, 0.4225, 0.7712]], "relaxed_in": "r²SCAN+rVV10", "starting_structure": "a calculated one from the Open Quantum Materials Database"}, "ground_state": {"method": "r²SCAN+rVV10", "program": "our DFT code", "energy_above_hull_meV_per_atom": 55, "magnetic_order": "none"}, "notes_on_the_results": {"notes": ["The remaining notes are on the crystal's structure and ground state.", "In r²SCAN+rVV10, a gap as narrow as this crystal's is often half the real one, or less."]}, "run_times": {"this_property": ["Our DFT code, r²SCAN+rVV10 single point with density of states, 2 runs (10 atoms, 196 k-points, 1,352-point k-mesh for the density of states): 63 to 69 s each on 16 vCPUs (AMD EPYC).", "Of these, the runs added for the analysis of the shells (methods run: r²SCAN+rVV10) used 17 vCPU-minutes.", "Of these, the runs added for the analysis of the band edges (methods run: r²SCAN+rVV10) used 18 vCPU-minutes.", "A calculation may also rest on runs that weren't added for it."]}}